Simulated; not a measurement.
{"formula": "NbV3Sn2C2", "space_group": "P3m1", "property": "relaxed structure and formation energy", "method": {"name": "r²SCAN", "program": "dft", "known_error": "On magnetic metals in our tests, it missed measured formation enthalpies by 0.08 eV per atom and volumes by 2% on average. Its competing phases and elements may have used any of our builds. Put on one zero, their energies agreed within 0.13 meV per atom in nine of ten, but about one magnetic run in fifty ended in another state."}, "notes": ["A learned potential took the relaxation's first steps, and DFT finished it. No distortion of lower symmetry was looked for, except any that an order of spins or orbitals brings, so the crystal may be unstable against one.", "The values with spin–orbit coupling rest on a further run, with no atom moved and the spins started along c. All the others leave it out.", "The hull is built from a list of measured and predicted phases of these elements, in the same method. Most of those were relaxed by a learned potential and then loosely by DFT, which in a few left the potential's cell as it was.", "In our tests the cohesive energies of 22 transition metals missed by 0.4 eV per atom on average, and a compound carries its elements' errors in proportion.", "The states at the Fermi level are averaged over about 0.1 eV.", "A label such as V1 counts that element's sites, in the structure's order.", "Our list of phases has no other structure of this formula, so none was compared.", "r²SCAN puts grey tin, the reference for Sn, about 0.1 eV per atom too far below white tin, the metal (against the real difference in Mehl et al., arXiv:2010.07168). So a metal's formation energy can be about 0.1 eV too high for each Sn atom, as our fit to measured intermetallics also finds, with a wide scatter. That changes its energy above the hull only where elemental Sn is a competing phase."], "caution": "Some of these results are doubtful; see the notes after them.", "structure": {"cell": {"a": 3.145, "c": 13.162}, "sites": [["Nb", "1a", 0, 0, 0], ["V", "1a", 0, 0, 0.3496], ["V", "1b", "1/3", "2/3", 0.4955], ["V", "1b", "1/3", "2/3", 0.8343], ["Sn", "1a", 0, 0, 0.6658], ["Sn", "1b", "1/3", "2/3", 0.1804], ["C", "1c", "2/3", "1/3", 0.4226], ["C", "1c", "2/3", "1/3", 0.9064]], "relaxed_in": "r²SCAN", "before_relaxation": {"source": "a calculated one from the Open Quantum Materials Database", "space_group": "P3m1", "cell": {"a": 3.158, "c": 13.208}, "sites": [["Nb", "1a", 0, 0, 0], ["V", "1a", 0, 0, 0.3491], ["V", "1b", "1/3", "2/3", 0.4936], ["V", "1b", "1/3", "2/3", 0.8343], ["Sn", "1a", 0, 0, 0.6645], ["Sn", "1b", "1/3", "2/3", 0.1804], ["C", "1c", "2/3", "1/3", 0.4214], ["C", "1c", "2/3", "1/3", 0.9065]]}}, "values": {"formation_energy_eV_per_atom": -0.401, "energy_above_hull_meV_per_atom": 42, "cohesive_energy_eV_per_atom": 5.68, "band_gap_eV": 0.0, "states_at_fermi_level_per_eV_per_atom": 0.54, "unenhanced_sommerfeld_coefficient_mJ_per_K2_per_mol_of_atoms": 1.27, "density_g_per_cm3": 7.47, "volume_Å3_per_atom": 14.09, "magnetic_order": "antiferromagnetic", "kind_of_order_is_decided_in_this_method": false, "net_moment_μB_per_formula_unit": 0.0, "formation_energy_with_spin_orbit_eV_per_atom": -0.401, "band_gap_with_spin_orbit_eV": 0.0, "states_at_fermi_level_with_spin_orbit_per_eV_per_atom": 0.54, "dimensions_of_bonding": 3, "is_polar": true, "nearest_neighbours_Å": {"V–C": 2.05, "Nb–C": 2.19, "V–Sn": 2.87}, "neighbours": {"Nb": "3 C at 2.19 Å, 3 V at 2.84 Å, 3 Sn at 2.99 Å and 6 Nb at 3.15 Å", "V1 and V2": "3 C at 2.05 Å, 9 V (3 at 2.64 and 6 at 3.15 Å) and 3 Sn at 2.87 to 2.88 Å", "V3": "3 C at 2.05 Å, 3 Nb at 2.84 Å, 3 Sn at 2.87 Å and 6 V at 3.15 Å", "Sn1": "6 V (3 at 2.87 and 3 at 2.88 Å) and 6 Sn at 3.15 Å [anticuboctahedron]", "Sn2": "3 V at 2.87 Å, 3 Nb at 2.99 Å and 6 Sn at 3.15 Å [anticuboctahedron]", "C1": "6 V at 2.05 Å [CV₆ octahedron, angles 80 to 100°]", "C2": "3 V at 2.05 Å and 3 Nb at 2.19 Å [CV₃Nb₃ octahedron, angles 84 to 100°]"}, "lowest_mixture_of_other_formulas": [{"formula": "V2C", "space_group": "Pnma", "share_of_atoms": 0.562, "formation_energy_eV_per_atom": -0.572, "structure_is_by_analogy": true}, {"formula": "Nb2SnC", "space_group": "P6_3/mmc", "share_of_atoms": 0.25, "formation_energy_eV_per_atom": -0.486, "structure_is_from": "the Materials Project"}, {"formula": "Sn", "share_of_atoms": 0.188}], "energy_above_that_mixture_meV_per_atom": 42}, "notes_on_the_results": {"notes": ["Through its 3 C, Nb shares edges with 3 V, and corners with 6 Nb (Nb–C–Nb 92°) and 3 V. Through their 3 C, V1 and V2 each share edges with 3 V, and corners with 9 V (V–C–V 100 to 180°). Through its 3 C, V3 shares edges with 3 Nb, and corners with 3 Nb and 6 V (V–C–V 100°). That count leaves out Sn.", "The formation energy is relative to bcc Nb, bcc V, grey Sn and graphite.", "The V₂C in the mixture lies 9 meV per atom below a measured form, which is in space group Pbcn (COD 1533881).", "The magnetic order is undecided, since the lowest states are too close to rank with confidence. Only some starts reach its moments, and DFT often gives such a metal moments that the real one lacks, so this one's may not be real."]}, "run_times": {"relaxation_and_ground_state": ["The learned potential PET-OMat, first guess at the structure, which DFT may not use (8 atoms): 11 s on 4 vCPUs (AMD EPYC).", "r²SCAN single point, 2 runs (8 atoms, spin-polarised): 91 s (144 k-points) and 97 s (98 k-points) on 4 vCPUs (AMD EPYC).", "r²SCAN relaxation, 7 runs: from 9 s (8 atoms, 432 k-points, 5 steps) to 33 s (8 atoms, 972 k-points, spin-polarised, 5 steps) on 16 vCPUs (AMD EPYC), summing to 2.4 min.", "r²SCAN single point, 8 runs: from 10 s (8 atoms, 288 k-points, light settings) to 34 s (16 atoms, 144 k-points, spin-polarised, light settings) on 4 vCPUs (AMD EPYC), summing to 2.8 min.", "r²SCAN single point, 7 runs (spin-polarised): from 17 s (8 atoms, 972 k-points) to 40 s (16 atoms, 144 k-points, light settings) on 16 vCPUs (AMD EPYC), summing to 2.6 min.", "r²SCAN single point with band energies (16 atoms, 486 k-points, bands at 102 k-points, spin-polarised): 40 s on 16 vCPUs (AMD EPYC).", "r²SCAN single point with density of states (16 atoms, 144 k-points, 1,152-point k-mesh for the density of states, spin-polarised): 25 s on 16 vCPUs (AMD EPYC).", "r²SCAN+SOC single point with density of states (16 atoms, 144 k-points, 1,152-point k-mesh for the density of states): 62 s on 16 vCPUs (AMD EPYC).", "Together these used 2.3 vCPU-hours."]}}